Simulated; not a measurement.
{"formula": "C14H10O4", "space_group": "P2/c", "property": "effective masses", "method": {"name": "r²SCAN+rVV10 without spin–orbit coupling or phonons, as the bare bands' conductivity masses, averaged over each edge's carriers at 300 K", "program": "The DFT code and BoltzTraP2 26.3.1", "known_error": "We have no test on crystals of molecules, whose masses depend strongly on the functional, and whose real carriers often hop as small polarons."}, "notes": ["A carrier's mass is the harmonic mean over directions.", "The distance to the next band is the least at one k-point, among the states within 0.1 eV of the edge.", "Values are capped at 50 mₑ. A heavier mass is only rough, and the interpolation's noise can make it far too light.", "Coordinates of k are in the reciprocal axes of the conventional cell.", "The remaining notes are on the crystal's structure and ground state.", "In a crystal of molecules, the gap in r²SCAN+rVV10 was typically 35 to 45% narrower than by G₀W₀ in our tests."], "structure": {"cell": {"a": 6.433, "b": 3.587, "c": 23.048, "beta": 102.82}, "sites": [["C", "4g", 0.0175, 0.1161, 0.2195], ["C", "4g", 0.0862, 0.0978, 0.1035], ["C", "4g", 0.108, 0.221, 0.3861], ["C", "4g", 0.1419, 0.2305, 0.3284], ["C", "4g", 0.2116, 0.0061, 0.7084], ["C", "4g", 0.2462, 0.0152, 0.6511], ["C", "4g", 0.2811, 0.6555, 0.9356], ["H", "4g", 0.1105, 0.0912, 0.0585], ["H", "4g", 0.2934, 0.3318, 0.3216], ["H", "4g", 0.3335, 0.1049, 0.7456], ["H", "4g", 0.3722, 0.3761, 0.5207], ["H", "4g", 0.3958, 0.1172, 0.6429], ["O", "4g", 0.2481, 0.2799, 0.4889], ["O", "4g", 0.4443, 0.496, 0.427]], "relaxed_in": "r²SCAN+rVV10", "starting_structure": "a measured one from the Crystallography Open Database"}, "values": {"electron_mass_mₑ": 1.4, "electron_masses_by_direction_mₑ": {"at 36° from the normal to the bc plane": 0.84, "along b": 1.8, "at 22° from [10−1]": 2.2}, "electron_density_of_states_mass_mₑ": 1.4, "effective_density_of_conduction_states_at_300_K_per_cm3": 4.3e+19, "conduction_bottom_at": "zone-boundary point k = (0.5, 0.5, 0)", "distance_to_the_next_conduction_band_eV": 0.0, "hole_mass_mₑ": 2.4, "hole_masses_by_direction_mₑ": {"along b": 0.8, "at 14° from c": "over 50", "at 14° from the normal to the bc plane": "over 50"}, "hole_density_of_states_mass_mₑ": 6.4, "effective_density_of_valence_states_at_300_K_per_cm3": 4.1e+20, "valence_top_at": "zone-boundary point k = (0.5, 0, 0)", "distance_to_the_next_valence_band_eV": 0.0}, "ground_state": {"method": "r²SCAN+rVV10", "program": "dft", "energy_above_hull_meV_per_atom": 169, "magnetic_order": "none"}, "notes_on_the_results": {"notes": ["Holes, whose edge lies at the zone-boundary point k = (0.5, 0, 0): 0.80 mₑ along b, 120 at 14° from c and 190 at 14° from the normal to the bc plane, with a harmonic mean of 2.37. Their density-of-states mass, with all bands and valleys, is 6.42 mₑ. Two bands meet at the edge, to within 5 meV.", "The remaining notes are on the crystal's structure and ground state.", "Its volume ends 8% smaller than in the measured structure from which it began. The calculation leaves out thermal and zero-point expansion."]}, "run_times": {"this_property": ["r²SCAN+rVV10 single point with band energies, 7 runs (56 atoms, 20 k-points): from 8 s (bands at 1 k-point) to 38 s (bands at 260 k-points) on 16 vCPUs (AMD EPYC), summing to 2.8 min.", "BoltzTraP2, band interpolation and Boltzmann transport (56 atoms, 6 bands, 570 irreducible k-points): 22 s on 4 vCPUs (AMD EPYC).", "Together these used 46 vCPU-minutes."]}}